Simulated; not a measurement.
{"material": "amorphous Al₈₄Ta₁₆ oxide", "family": "amorphous high-κ oxides", "design": {"base": "Al", "second": "Ta", "second_percent": 16, "third": null, "third_percent": 0, "fourth": null, "fourth_percent": 0, "nitrogen": 0}, "nominal_atomic_percent": {"Al": 31.58, "O": 62.41, "Ta": 6.02}, "method": "One cell of this glass, which learned potentials quenched from the melt and DFT then relaxed. One cell's values scatter about the glass's. Springs kept the hot anions from pairing. So fast a quench leaves more disorder than a real glass has, and the composition may really crystallise or unmix. VASP then calculated the cells in r²SCAN+rVV10 at one k-point, without spin. A cell counts as relaxed if no force is over 0.15 eV/Å. A learned potential proposes how the ions follow a strain or a field, and directions in which it slides are pinned. That can leave one cell's modulus a fifth too high. The moduli are Voigt's averages, an upper bound. Neighbours are counted within 1.32 times the cation's usual distance to its three nearest anions, and their means are over the cations. The mean bond length averages each kind of bond's median. The formation energy is from the elements' crystals and molecules, whose runs had their own cutoff and k-meshes, with no correction. The electrons' responses are plain r²SCAN's. The spectrum is of independent electrons on a finer mesh, with the empty bands raised by HSE06's shift. Tauc's line is fitted where α is 30,000 to 200,000 per cm, and no gap is given where it ends well below the cells' lowest transitions. The index is at 633 nm, from ε∞ in a finite field, with that spectrum's dispersion.", "check_against_measurements": {"summary": "Against measurements on dense films and bulk glasses of oxides and oxynitrides, this method's mean error, and its root-mean-square error in a change, were: density 1% low and 5% (45 cases); Young's modulus 18% low and 21% (29 cases); index 1% high and 3% (34 cases); dielectric constant κ 3% low and 37% (76 cases); Tauc gap 13% low and 23% (31 cases, and 1 with no value). Over amorphous materials of all sorts, they were 1% high and 2% for 50 bond lengths, and 1% high and 13% for 53 coordination numbers. No formation energy or thermal conductivity was compared.", "properties": {"density": {"bar": "met", "least_change_taken_as_resolved": "12%"}, "Young's modulus": {"bar": "missed, with an error in a change of 21% (23% among films), against a bar of 11% and 64% for predicting no change", "least_change_taken_as_resolved": "26%"}, "refractive index": {"bar": "missed, with an error in a change of 4.1% among films, against a bar of 3.5% and 19% for predicting no change", "least_change_taken_as_resolved": "7%"}, "dielectric constant κ": {"bar": "missed, with an error in a change of 37% (45% among films), against a bar of 15% and 90% for predicting no change", "least_change_taken_as_resolved": "57%"}, "Tauc gap": {"bar": "missed, with an error in a change of 23%, against a bar of 9% and 39% for predicting no change", "least_change_taken_as_resolved": "26%"}, "mean bond length": {"bar": "missed, with an error in a change of 2.7% among films, against a bar of 2% and 22% for predicting no change", "least_change_taken_as_resolved": "4%"}, "mean coordination number": {"bar": "missed, with an error in a change of 13% (15% among films), against a bar of 10% and 69% for predicting no change", "least_change_taken_as_resolved": "17%"}}}, "atoms_in_the_cell": {"Al": 32, "O": 63, "Ta": 6}, "density_g_per_cm3": 4.46, "youngs_modulus_gpa": 173.93, "mean_coordination": 5.0, "mean_bond_length_angstrom": 1.868, "formation_energy_ev_per_atom": -3.205, "static_dielectric_constant": 10.511, "refractive_index": 1.789, "tauc_gap_ev": 5.202, "bulk_modulus_gpa": 125.804, "shear_modulus_gpa": 68.499, "electronic_dielectric_constant": 3.131, "hse06_gap_between_levels_at_gamma_ev": 5.043, "failures": [], "structure_from_the_learned_potential": {"cubic_cell_side_angstrom": 10.321, "positions_angstrom": {"Al": [[6.366, 4.763, 1.932], [9.074, 0.568, 2.643], [7.202, 7.933, 7.334], [9.281, 1.628, 5.68], [4.291, 6.198, 7.669], [5.85, 3.988, 4.848], [8.558, 3.163, 8.406], [2.645, 3.728, 0.568], [1.9, 7.428, 9.446], [0.985, 6.71, 3.885], [2.882, 9.179, 1.15], [7.244, 2.234, 0.678], [6.312, 6.65, 5.265], [0.02, 8.705, 1.609], [4.458, 2.241, 2.381], [1.319, 2.001, 7.251], [9.028, 6.43, 9.743], [8.532, 4.344, 4.467], [9.017, 6.18, 2.513], [3.621, 3.367, 6.726], [3.718, 7.951, 4.751], [0.891, 9.863, 8.999], [3.349, 1.343, 9.031], [1.662, 7.541, 6.652], [9.897, 3.927, 0.544], [4.309, 6.323, 0.529], [3.688, 5.25, 3.342], [6.854, 1.275, 3.838], [5.381, 0.215, 0.103], [4.08, 1.117, 5.187], [5.381, 4.021, 9.162], [8.216, 8.873, 4.228]], "O": [[2.805, 6.845, 3.649], [8.355, 0.503, 4.681], [2.745, 2.595, 1.968], [7.841, 1.804, 2.332], [9.89, 3.114, 4.815], [8.789, 2.772, 10.165], [3.199, 1.635, 7.084], [1.146, 4.037, 9.995], [9.009, 5.415, 0.859], [1.084, 8.21, 5.069], [0.337, 7.081, 2.285], [3.336, 5.146, 1.418], [10.24, 3.075, 7.721], [9.332, 10.208, 1.036], [4.704, 4.463, 7.455], [2.403, 1.547, 4.392], [7.74, 7.965, 5.662], [1.693, 8.609, 8.044], [9.826, 5.672, 4.093], [5.643, 6.419, 1.734], [0.415, 6.528, 9.366], [7.798, 4.785, 2.883], [7.208, 0.775, 9.88], [6.39, 3.898, 0.423], [5.433, 7.941, 4.285], [3.764, 3.058, 9.624], [2.284, 4.39, 4.028], [6.286, 8.991, 0.509], [7.199, 2.839, 4.672], [0.257, 3.589, 2.104], [4.946, 5.542, 4.638], [7.058, 9.555, 7.975], [8.985, 7.915, 0.588], [3.534, 0.153, 0.144], [5.052, 1.182, 3.643], [5.793, 6.981, 6.987], [1.568, 1.132, 8.845], [8.31, 1.746, 7.149], [7.98, 7.498, 8.815], [6.659, 2.974, 8.368], [0.534, 0.832, 6.053], [4.32, 8.967, 2.213], [0.597, 6.141, 6.663], [7.046, 9.799, 3.098], [3.218, 9.693, 4.958], [9.061, 4.935, 8.591], [3.29, 7.674, 0.208], [2.594, 6.049, 8.457], [5.054, 5.813, 9.388], [1.975, 3.768, 6.999], [4.485, 2.952, 5.317], [1.223, 8.934, 0.18], [3.366, 7.202, 6.335], [7.791, 7.438, 3.058], [7.257, 5.142, 5.453], [0.312, 1.174, 3.246], [1.761, 9.451, 2.544], [5.001, 0.792, 8.74], [9.537, 9.842, 8.671], [9.742, 9.268, 3.384], [5.514, 1.624, 1.128], [5.669, 0.715, 6.077], [5.115, 3.873, 2.892]], "Ta": [[1.368, 10.1, 4.276], [6.556, 1.034, 7.636], [1.193, 2.956, 3.541], [0.744, 4.938, 8.078], [6.031, 8.321, 2.391], [8.202, 9.342, 9.84]]}}, "structure_relaxed_by_dft": {"cubic_cell_side_angstrom": 10.326, "positions_angstrom": {"Al": [[6.37, 4.759, 1.935], [9.077, 0.574, 2.646], [7.205, 7.935, 7.34], [9.279, 1.629, 5.683], [4.291, 6.204, 7.671], [5.856, 3.987, 4.846], [8.551, 3.172, 8.404], [2.646, 3.725, 0.571], [1.896, 7.431, 9.452], [0.985, 6.71, 3.901], [2.884, 9.183, 1.153], [7.244, 2.24, 0.676], [6.318, 6.646, 5.274], [0.017, 8.705, 1.612], [4.459, 2.237, 2.379], [1.314, 2.007, 7.251], [9.028, 6.438, 9.756], [8.536, 4.343, 4.477], [9.027, 6.173, 2.52], [3.621, 3.368, 6.719], [3.728, 7.958, 4.742], [0.9, 9.872, 9.005], [3.35, 1.351, 9.035], [1.672, 7.546, 6.656], [9.907, 3.926, 0.54], [4.309, 6.324, 0.535], [3.691, 5.25, 3.346], [6.854, 1.271, 3.836], [5.385, 0.224, 0.094], [4.08, 1.117, 5.19], [5.38, 4.032, 9.161], [8.218, 8.878, 4.231]], "O": [[2.807, 6.842, 3.659], [8.364, 0.509, 4.673], [2.747, 2.587, 1.963], [7.842, 1.804, 2.328], [9.887, 3.11, 4.822], [8.792, 2.776, 10.163], [3.195, 1.633, 7.074], [1.151, 4.044, 9.998], [9.022, 5.413, 0.863], [1.086, 8.215, 5.072], [0.334, 7.09, 2.302], [3.344, 5.14, 1.426], [10.234, 3.085, 7.714], [9.322, 10.204, 1.04], [4.695, 4.468, 7.457], [2.402, 1.544, 4.391], [7.745, 7.974, 5.67], [1.699, 8.616, 8.05], [9.841, 5.652, 4.092], [5.65, 6.416, 1.733], [0.408, 6.538, 9.362], [7.798, 4.79, 2.893], [7.208, 0.782, 9.88], [6.395, 3.903, 0.422], [5.447, 7.943, 4.295], [3.766, 3.065, 9.633], [2.3, 4.38, 4.038], [6.28, 9.0, 0.508], [7.204, 2.835, 4.669], [0.255, 3.595, 2.103], [4.956, 5.543, 4.631], [7.055, 9.552, 7.994], [8.988, 7.915, 0.59], [3.538, 0.147, 0.139], [5.053, 1.179, 3.642], [5.797, 6.983, 6.996], [1.57, 1.142, 8.848], [8.314, 1.744, 7.155], [7.985, 7.505, 8.823], [6.66, 2.985, 8.367], [0.529, 0.835, 6.05], [4.313, 8.955, 2.228], [0.612, 6.142, 6.648], [7.048, 9.804, 3.102], [3.22, 9.696, 4.958], [9.063, 4.942, 8.602], [3.274, 7.666, 0.229], [2.592, 6.063, 8.457], [5.053, 5.82, 9.394], [1.977, 3.768, 7.011], [4.495, 2.947, 5.319], [1.221, 8.941, 0.181], [3.373, 7.211, 6.329], [7.803, 7.444, 3.064], [7.261, 5.138, 5.465], [0.318, 1.181, 3.236], [1.765, 9.456, 2.539], [5.001, 0.808, 8.737], [9.55, 9.849, 8.672], [9.748, 9.278, 3.385], [5.518, 1.627, 1.127], [5.667, 0.706, 6.08], [5.118, 3.865, 2.891]], "Ta": [[1.365, 10.104, 4.276], [6.56, 1.037, 7.639], [1.19, 2.962, 3.546], [0.74, 4.944, 8.078], [6.038, 8.319, 2.39], [8.207, 9.35, 9.841]]}}, "run_times": ["melt and quench on the learned potential PET-MAD-S 1.6 (with VASP's single points, to correct its pressure), 6 runs (101 atoms): 4,633 to 6,693 s each on 4 vCPUs (AMD EPYC).", "r²SCAN+rVV10 relaxation in VASP, 6 runs (101 atoms): 295 to 551 s each on 16 vCPUs (AMD EPYC).", "r²SCAN response to a field in VASP, 4 runs (101 atoms): 773 to 1,557 s each on 16 vCPUs (AMD EPYC, Intel Xeon).", "r²SCAN+rVV10 force constants in VASP, 4 runs (101 atoms): 485 to 791 s each on 16 vCPUs (AMD EPYC).", "r²SCAN+rVV10 elastic constants in VASP, 6 runs (101 atoms): 489 to 1,296 s each on 16 vCPUs (AMD EPYC, Intel Xeon).", "HSE06 levels in VASP, 4 runs (101 atoms): 134 to 227 s each on 16 vCPUs (AMD EPYC, Intel Xeon).", "r²SCAN optical spectrum in VASP, 4 runs (101 atoms): 430 to 636 s each on 16 vCPUs (AMD EPYC)."]}